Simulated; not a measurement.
{"material": "amorphous Al₀.₆Y₀.₄O₁.₅ on 3C-SiC", "family": "amorphous insulators on silicon, germanium and other cubic channels", "design": {"channel": "3C-SiC", "host": "Al", "guest": "Y", "share": 0.4, "nitrogen": 0}, "what": "one periodic stack of amorphous Al₀.₆Y₀.₄O₁.₅ and 3C-SiC(001), with two interfaces", "formula": "Al22Y14C60O74Si70", "method": "A stack is periodic, with two abrupt interfaces on 3C-SiC(001), and has no native oxide, interlayer, hydrogen or fixed charge. Both of the channel's faces end in Si. The insulator has just enough extra anions to take the electrons of the faces' cut bonds. The insulator was melted and quenched between the faces by the learned potential PET-MAD, with every mass set to 25 u, under restraints that keep the channel whole, its back bonds free of anions, the anions apart and the film unpolarised. Then r²SCAN relaxed it for up to about eight steps at one k-point, with the channel's inner planes held, and lined up the two sides by the potentials at their atoms. The insulator's edges are medians over 6 cells of the glass alone, which PET-MAD quenched and r²SCAN relaxed. They are from PBE0 with 1/ε∞ of exact exchange, in one snapshot of PET-MAD's zero-point and 300 K vibrations. The channel's edges are HSE06's at r²SCAN's lattice, with the valence edge raised as spin–orbit coupling raises r²SCAN's. The code is our DFT code, but for the channel's lattice and spin–orbit shift and the glass's ε∞, which are VASP's.", "check_against_measurements": {"summary": "This method failed its check, against internal photoemission from one group on 12 channels and photoemission from seven groups on silicon. Between channels, a change in the insulator's conduction edge over the channel's valence edge was 0.68 eV off (root mean square), where 0.5 was allowed and predicting no change gives 0.70. A change of insulator was 0.69 eV off for electrons, against 0.64, and 0.87 for holes, against 0.92. Without silica, both were about twice as far off as predicting no change. Against internal photoemission, the conduction edges of insulators other than silica lay 0.5 eV too low on silicon, on average, and 0.5 eV too high on germanium. Barriers for holes were 0.7 eV too high on average, and Al₂O₃'s and HfO₂'s on silicon 0.9 to 2.3 eV too high. Nine of the alloy channels weren't compared, SiGe among them. The channel's gap, which the barrier for electrons subtracts, is unchecked, as are the density, the permittivity and the bonds.", "properties": {}}, "caveats": ["The potential feels no long-range field, and it sets where the ions near the interface end up, and so the interface's dipole. Melting eight pairs again in r²SCAN moved their mean barriers by up to 0.7 eV, and the standard errors leave that out.", "A stack has a gap if r²SCAN gives it over 0.3 eV at its one k-point. The others are averaged in, and the mean is unsound if they are the majority.", "By our own rule, a cell is partly crystallised if its cations' strongest Bragg peak is over half a perfect crystal's. Glassy ones have 0.15 to 0.4 of it, and some lie between.", "The hybrid's gaps of these glasses can miss those of real films by about 2 eV either way. Silica's is 9.9 eV against a measured 8.9 (Afanas'ev and Stesmans, 2000)."], "this_stack": {"electron_barrier_ev": 2.891, "hole_barrier_ev": 1.524, "r2scan_gap_at_one_k_point_ev": 2.582}, "mean_of_all_stacks": {"electron_barrier_ev": 2.871, "hole_barrier_ev": 1.544, "percent_with_a_gap": 100.0}, "partly_crystallised": false, "strongest_bragg_peak_of_the_cations": 0.302, "mean_atom_of_the_channel_faces": {"bonds_to_insulator_anions": 2.05, "bonds_to_insulator_cations": 0.0, "bonds_along_the_face": 0.0, "share_with_under_four_bonds": 0.0}, "largest_force_left_ev_angstrom": 0.106, "quench_ps": 13.8, "structure_from_learned_potential": {"lattice_angstrom": [[8.708, 4.354, 0.0], [-4.354, 8.708, 0.0], [0.0, 0.0, 29.719]], "sites_fractional": [["Si", 0.0146, 0.0211, 0.444], ["Si", 0.2989, 0.0984, 0.4346], ["Si", 0.2147, 0.403, 0.4361], ["Si", 0.4975, 0.4997, 0.4368], ["Si", 0.3769, 0.7925, 0.4363], ["Si", 0.6662, 0.8773, 0.4467], ["Si", 0.581, 0.1934, 0.4427], ["Si", 0.9301, 0.3289, 0.4394], ["Si", 0.7968, 0.5797, 0.4424], ["Si", 0.0916, 0.7005, 0.4396], ["C", 0.255, 0.2515, 0.4004], ["C", 0.3443, 0.9466, 0.4006], ["C", 0.4433, 0.6473, 0.4015], ["C", 0.5524, 0.3459, 0.4037], ["C", 0.6464, 0.0432, 0.4085], ["C", 0.7436, 0.7432, 0.407], ["C", 0.8562, 0.4544, 0.3989], ["C", 0.9514, 0.1606, 0.4057], ["C", 0.0408, 0.8561, 0.4066], ["C", 0.1485, 0.5528, 0.4027], ["Si", 0.1, 0.2025, 0.3656], ["Si", 0.1929, 0.8993, 0.3659], ["Si", 0.2973, 0.5998, 0.3649], ["Si", 0.4039, 0.2999, 0.3649], ["Si", 0.4998, 0.9977, 0.3665], ["Si", 0.5987, 0.6984, 0.3667], ["Si", 0.7027, 0.3984, 0.3659], ["Si", 0.799, 0.1001, 0.3694], ["Si", 0.8928, 0.8009, 0.3688], ["Si", 0.002, 0.5028, 0.3642], ["C", 0.15, 0.05, 0.3296], ["C", 0.45, 0.15, 0.3296], ["C", 0.35, 0.45, 0.3296], ["C", 0.65, 0.55, 0.3296], ["C", 0.55, 0.85, 0.3296], ["C", 0.85, 0.95, 0.3296], ["C", 0.75, 0.25, 0.3296], ["C", 0.05, 0.35, 0.3296], ["C", 0.95, 0.65, 0.3296], ["C", 0.25, 0.75, 0.3296], ["Si", 0.0, 0.0, 0.293], ["Si", 0.3, 0.1, 0.293], ["Si", 0.2, 0.4, 0.293], ["Si", 0.5, 0.5, 0.293], ["Si", 0.4, 0.8, 0.293], ["Si", 0.7, 0.9, 0.293], ["Si", 0.6, 0.2, 0.293], ["Si", 0.9, 0.3, 0.293], ["Si", 0.8, 0.6, 0.293], ["Si", 0.1, 0.7, 0.293], ["C", 0.25, 0.25, 0.2564], ["C", 0.35, 0.95, 0.2564], ["C", 0.45, 0.65, 0.2564], ["C", 0.55, 0.35, 0.2564], ["C", 0.65, 0.05, 0.2564], ["C", 0.75, 0.75, 0.2564], ["C", 0.85, 0.45, 0.2564], ["C", 0.95, 0.15, 0.2564], ["C", 0.05, 0.85, 0.2564], ["C", 0.15, 0.55, 0.2564], ["Si", 0.1, 0.2, 0.2198], ["Si", 0.2, 0.9, 0.2198], ["Si", 0.3, 0.6, 0.2198], ["Si", 0.4, 0.3, 0.2198], ["Si", 0.5, 1.0, 0.2198], ["Si", 0.6, 0.7, 0.2198], ["Si", 0.7, 0.4, 0.2198], ["Si", 0.8, 0.1, 0.2198], ["Si", 0.9, 0.8, 0.2198], ["Si", 1.0, 0.5, 0.2198], ["C", 0.15, 0.05, 0.1831], ["C", 0.45, 0.15, 0.1831], ["C", 0.35, 0.45, 0.1831], ["C", 0.65, 0.55, 0.1831], ["C", 0.55, 0.85, 0.1831], ["C", 0.85, 0.95, 0.1831], ["C", 0.75, 0.25, 0.1831], ["C", 0.05, 0.35, 0.1831], ["C", 0.95, 0.65, 0.1831], ["C", 0.25, 0.75, 0.1831], ["Si", 0.0, 0.0, 0.1465], ["Si", 0.3, 0.1, 0.1465], ["Si", 0.2, 0.4, 0.1465], ["Si", 0.5, 0.5, 0.1465], ["Si", 0.4, 0.8, 0.1465], ["Si", 0.7, 0.9, 0.1465], ["Si", 0.6, 0.2, 0.1465], ["Si", 0.9, 0.3, 0.1465], ["Si", 0.8, 0.6, 0.1465], ["Si", 0.1, 0.7, 0.1465], ["C", 0.25, 0.25, 0.1099], ["C", 0.35, 0.95, 0.1099], ["C", 0.45, 0.65, 0.1099], ["C", 0.55, 0.35, 0.1099], ["C", 0.65, 0.05, 0.1099], ["C", 0.75, 0.75, 0.1099], ["C", 0.85, 0.45, 0.1099], ["C", 0.95, 0.15, 0.1099], ["C", 0.05, 0.85, 0.1099], ["C", 0.15, 0.55, 0.1099], ["Si", 0.0998, 0.2007, 0.0736], ["Si", 0.202, 0.9042, 0.0724], ["Si", 0.2981, 0.605, 0.0749], ["Si", 0.3985, 0.2978, 0.0724], ["Si", 0.5007, 0.9995, 0.0696], ["Si", 0.6024, 0.6995, 0.0747], ["Si", 0.7005, 0.3946, 0.0746], ["Si", 0.7969, 0.0956, 0.0722], ["Si", 0.9008, 0.7983, 0.0742], ["Si", 0.0005, 0.4993, 0.0748], ["C", 0.1492, 0.0542, 0.0346], ["C", 0.4454, 0.1497, 0.0279], ["C", 0.3451, 0.4543, 0.04], ["C", 0.6532, 0.5458, 0.0403], ["C", 0.5577, 0.8437, 0.0351], ["C", 0.8499, 0.943, 0.0361], ["C", 0.7449, 0.2459, 0.0348], ["C", 0.0482, 0.3516, 0.0376], ["C", 0.9529, 0.6474, 0.0383], ["C", 0.2528, 0.7547, 0.0357], ["Si", 0.9964, 0.0007, 0.001], ["Si", 0.2744, 0.1263, 0.9914], ["Si", 0.1943, 0.4188, 0.0035], ["Si", 0.4971, 0.5066, 0.0084], ["Si", 0.4123, 0.7842, 0.9994], ["Si", 0.7148, 0.8654, 0.9975], ["Si", 0.5961, 0.223, 0.9932], ["Si", 0.9003, 0.2944, 0.002], ["Si", 0.8058, 0.581, 0.0045], ["Si", 0.0991, 0.705, 0.0022], ["Y", 0.8635, 0.6553, 0.7796], ["Al", 0.1656, 0.5102, 0.7147], ["O", 0.4863, 0.6295, 0.5782], ["O", 0.8791, 0.0185, 0.8846], ["O", 0.3981, 0.8877, 0.9589], ["O", 0.7096, 0.0158, 0.7507], ["O", 0.914, 0.1693, 0.7899], ["O", 0.6358, 0.5501, 0.4648], ["O", 0.2014, 0.7495, 0.9009], ["O", 0.3044, 0.9759, 0.6549], ["O", 0.6327, 0.435, 0.6477], ["Al", 0.7287, 0.3537, 0.8123], ["O", 0.0567, 0.3649, 0.731], ["Y", 0.482, 0.1594, 0.5511], ["O", 0.2017, 0.2438, 0.8004], ["O", 0.8505, 0.4396, 0.9758], ["Al", 0.1843, 0.7442, 0.7864], ["O", 0.5274, 0.6116, 0.7143], ["O", 0.9476, 0.3453, 0.637], ["O", 0.893, 0.7805, 0.5601], ["O", 0.2416, 0.2882, 0.9727], ["O", 0.7051, 0.678, 0.6319], ["Al", 0.5812, 0.1442, 0.7531], ["O", 0.6156, 0.3119, 0.7672], ["O", 0.4531, 0.1441, 0.7087], ["O", 0.4301, 0.1429, 0.4663], ["O", 0.4405, 0.9366, 0.5711], ["Al", 0.7032, 0.0524, 0.9047], ["O", 0.2372, 0.7454, 0.4655], ["O", 0.9499, 0.6483, 0.4714], ["Al", 0.8783, 0.0795, 0.7382], ["O", 0.0424, 0.8495, 0.9735], ["O", 0.9487, 0.1492, 0.9757], ["O", 0.0824, 0.3491, 0.4648], ["O", 0.5986, 0.9478, 0.8678], ["O", 0.2772, 0.3921, 0.6148], ["O", 0.7665, 0.5424, 0.5499], ["O", 0.6032, 0.3549, 0.5658], ["Y", 0.5487, 0.8385, 0.7408], ["Y", 0.4263, 0.3575, 0.6663], ["Al", 0.0319, 0.3179, 0.7941], ["O", 0.6969, 0.0471, 0.5674], ["O", 0.8887, 0.4393, 0.8021], ["Y", 0.4696, 0.5174, 0.7787], ["O", 0.1449, 0.5597, 0.9763], ["Al", 0.4607, 0.0447, 0.8451], ["O", 0.1613, 0.833, 0.5975], ["O", 0.9753, 0.0584, 0.5827], ["O", 0.4513, 0.2083, 0.8685], ["O", 0.7581, 0.7516, 0.7177], ["Al", 0.9297, 0.618, 0.5395], ["Y", 0.6277, 0.8181, 0.5586], ["O", 0.8222, 0.1977, 0.6964], ["Y", 0.7519, 0.223, 0.6208], ["Al", 0.7602, 0.8229, 0.6637], ["O", 0.6152, 0.4737, 0.835], ["Al", 0.4742, 0.039, 0.6587], ["O", 0.0341, 0.7921, 0.8154], ["O", 0.2977, 0.9867, 0.8612], ["O", 0.7321, 0.872, 0.4952], ["O", 0.8622, 0.2635, 0.5508], ["Al", 0.6192, 0.757, 0.8562], ["O", 0.5166, 0.178, 0.6255], ["O", 0.5955, 0.725, 0.7978], ["Al", 0.278, 0.9729, 0.5938], ["O", 0.4646, 0.0458, 0.7866], ["Y", 0.251, 0.0899, 0.7522], ["O", 0.1895, 0.6149, 0.6656], ["Y", 0.5457, 0.3853, 0.8959], ["O", 0.3554, 0.4492, 0.4644], ["O", 0.0218, 0.2805, 0.8601], ["O", 0.8204, 0.5004, 0.7138], ["O", 0.281, 0.8542, 0.7493], ["O", 0.3229, 0.4483, 0.8896], ["Al", 0.629, 0.5264, 0.5936], ["O", 0.6354, 0.1876, 0.9412], ["O", 0.5064, 0.8379, 0.4668], ["O", 0.0435, 0.0087, 0.7275], ["O", 0.7958, 0.7164, 0.8589], ["O", 0.7619, 0.7139, 0.9751], ["Y", 0.0865, 0.2942, 0.5822], ["O", 0.9218, 0.0406, 0.4871], ["Al", 0.9106, 0.3575, 0.6949], ["Y", 0.1338, 0.8296, 0.686], ["O", 0.0765, 0.5281, 0.5561], ["O", 0.2561, 0.1357, 0.5696], ["O", 0.8422, 0.4136, 0.4783], ["O", 0.7087, 0.9499, 0.953], ["O", 0.5392, 0.3794, 0.9761], ["Al", 0.8957, 0.1613, 0.85], ["O", 0.1689, 0.0536, 0.4646], ["O", 0.7299, 0.2282, 0.8578], ["O", 0.928, 0.8683, 0.6508], ["O", 0.6091, 0.9245, 0.6653], ["O", 0.0877, 0.6495, 0.7451], ["Al", 0.6843, 0.5786, 0.6858], ["O", 0.4531, 0.635, 0.9776], ["O", 0.4883, 0.6784, 0.8861], ["O", 0.294, 0.6316, 0.8155], ["Al", 0.9868, 0.8847, 0.5949], ["Y", 0.9718, 0.8115, 0.8834], ["Al", 0.8531, 0.082, 0.5387], ["O", 0.2286, 0.0642, 0.9419], ["Al", 0.32, 0.6258, 0.8756], ["O", 0.3211, 0.4281, 0.7277], ["Y", 0.2588, 0.6054, 0.5944], ["Al", 0.2864, 0.907, 0.9136], ["O", 0.6549, 0.2297, 0.4896], ["Y", 0.2307, 0.2412, 0.8793], ["Al", 0.7359, 0.3689, 0.5246]]}, "structure_after_r2scan": {"lattice_angstrom": [[8.708, 4.354, 0.0], [-4.354, 8.708, 0.0], [0.0, 0.0, 29.719]], "sites_fractional": [["Si", 0.0151, 0.0213, 0.4441], ["Si", 0.3007, 0.0994, 0.4352], ["Si", 0.2156, 0.4038, 0.4358], ["Si", 0.4984, 0.5003, 0.4369], ["Si", 0.3794, 0.7941, 0.436], ["Si", 0.6693, 0.8755, 0.4473], ["Si", 0.5843, 0.1948, 0.4433], ["Si", 0.9314, 0.3294, 0.4388], ["Si", 0.7983, 0.5782, 0.443], ["Si", 0.0945, 0.7013, 0.4393], ["C", 0.2559, 0.2517, 0.4004], ["C", 0.345, 0.9481, 0.4006], ["C", 0.4443, 0.6478, 0.4014], ["C", 0.5533, 0.3464, 0.4037], ["C", 0.6484, 0.0438, 0.4088], ["C", 0.7453, 0.7424, 0.4071], ["C", 0.8567, 0.4544, 0.3984], ["C", 0.9523, 0.1607, 0.4056], ["C", 0.042, 0.8568, 0.4065], ["C", 0.1494, 0.5531, 0.4023], ["Si", 0.1009, 0.2027, 0.3659], ["Si", 0.1938, 0.9002, 0.3662], ["Si", 0.2982, 0.6001, 0.3651], ["Si", 0.4047, 0.3, 0.3652], ["Si", 0.501, 0.9982, 0.367], ["Si", 0.5999, 0.6986, 0.3671], ["Si", 0.703, 0.3987, 0.3661], ["Si", 0.7994, 0.1, 0.3696], ["Si", 0.8934, 0.8008, 0.3691], ["Si", 0.0026, 0.503, 0.3642], ["C", 0.15, 0.05, 0.3296], ["C", 0.45, 0.15, 0.3296], ["C", 0.35, 0.45, 0.3296], ["C", 0.65, 0.55, 0.3296], ["C", 0.55, 0.85, 0.3296], ["C", 0.85, 0.95, 0.3296], ["C", 0.75, 0.25, 0.3296], ["C", 0.05, 0.35, 0.3296], ["C", 0.95, 0.65, 0.3296], ["C", 0.25, 0.75, 0.3296], ["Si", 0.0, 0.0, 0.293], ["Si", 0.3, 0.1, 0.293], ["Si", 0.2, 0.4, 0.293], ["Si", 0.5, 0.5, 0.293], ["Si", 0.4, 0.8, 0.293], ["Si", 0.7, 0.9, 0.293], ["Si", 0.6, 0.2, 0.293], ["Si", 0.9, 0.3, 0.293], ["Si", 0.8, 0.6, 0.293], ["Si", 0.1, 0.7, 0.293], ["C", 0.25, 0.25, 0.2564], ["C", 0.35, 0.95, 0.2564], ["C", 0.45, 0.65, 0.2564], ["C", 0.55, 0.35, 0.2564], ["C", 0.65, 0.05, 0.2564], ["C", 0.75, 0.75, 0.2564], ["C", 0.85, 0.45, 0.2564], ["C", 0.95, 0.15, 0.2564], ["C", 0.05, 0.85, 0.2564], ["C", 0.15, 0.55, 0.2564], ["Si", 0.1, 0.2, 0.2198], ["Si", 0.2, 0.9, 0.2198], ["Si", 0.3, 0.6, 0.2198], ["Si", 0.4, 0.3, 0.2198], ["Si", 0.5, 1.0, 0.2198], ["Si", 0.6, 0.7, 0.2198], ["Si", 0.7, 0.4, 0.2198], ["Si", 0.8, 0.1, 0.2198], ["Si", 0.9, 0.8, 0.2198], ["Si", 1.0, 0.5, 0.2198], ["C", 0.15, 0.05, 0.1831], ["C", 0.45, 0.15, 0.1831], ["C", 0.35, 0.45, 0.1831], ["C", 0.65, 0.55, 0.1831], ["C", 0.55, 0.85, 0.1831], ["C", 0.85, 0.95, 0.1831], ["C", 0.75, 0.25, 0.1831], ["C", 0.05, 0.35, 0.1831], ["C", 0.95, 0.65, 0.1831], ["C", 0.25, 0.75, 0.1831], ["Si", 0.0, 0.0, 0.1465], ["Si", 0.3, 0.1, 0.1465], ["Si", 0.2, 0.4, 0.1465], ["Si", 0.5, 0.5, 0.1465], ["Si", 0.4, 0.8, 0.1465], ["Si", 0.7, 0.9, 0.1465], ["Si", 0.6, 0.2, 0.1465], ["Si", 0.9, 0.3, 0.1465], ["Si", 0.8, 0.6, 0.1465], ["Si", 0.1, 0.7, 0.1465], ["C", 0.25, 0.25, 0.1099], ["C", 0.35, 0.95, 0.1099], ["C", 0.45, 0.65, 0.1099], ["C", 0.55, 0.35, 0.1099], ["C", 0.65, 0.05, 0.1099], ["C", 0.75, 0.75, 0.1099], ["C", 0.85, 0.45, 0.1099], ["C", 0.95, 0.15, 0.1099], ["C", 0.05, 0.85, 0.1099], ["C", 0.15, 0.55, 0.1099], ["Si", 0.1, 0.2005, 0.0732], ["Si", 0.2022, 0.904, 0.0721], ["Si", 0.2985, 0.6045, 0.0745], ["Si", 0.3987, 0.2978, 0.0721], ["Si", 0.5012, 0.9994, 0.0694], ["Si", 0.6028, 0.6993, 0.0745], ["Si", 0.7003, 0.3948, 0.0744], ["Si", 0.7973, 0.0956, 0.0721], ["Si", 0.9009, 0.7982, 0.074], ["Si", 0.0007, 0.4994, 0.0746], ["C", 0.15, 0.054, 0.0343], ["C", 0.4464, 0.1498, 0.0279], ["C", 0.3455, 0.454, 0.0397], ["C", 0.6527, 0.5454, 0.0403], ["C", 0.559, 0.8439, 0.0353], ["C", 0.8504, 0.943, 0.0362], ["C", 0.7455, 0.2463, 0.0351], ["C", 0.0486, 0.3517, 0.0375], ["C", 0.9531, 0.6474, 0.0382], ["C", 0.2535, 0.7546, 0.0356], ["Si", 0.9967, 0.0004, 0.001], ["Si", 0.2761, 0.1255, 0.9912], ["Si", 0.1948, 0.4182, 0.0032], ["Si", 0.4971, 0.5062, 0.0077], ["Si", 0.4139, 0.785, 0.9997], ["Si", 0.716, 0.8658, 0.9971], ["Si", 0.598, 0.2224, 0.9934], ["Si", 0.9004, 0.2949, 0.0021], ["Si", 0.8056, 0.5812, 0.0046], ["Si", 0.1, 0.7044, 0.0021], ["Y", 0.8831, 0.662, 0.7796], ["Al", 0.1852, 0.5171, 0.716], ["O", 0.5056, 0.6379, 0.5797], ["O", 0.8934, 0.0234, 0.8857], ["O", 0.4059, 0.8917, 0.9599], ["O", 0.7295, 0.0214, 0.7512], ["O", 0.9306, 0.1766, 0.7918], ["O", 0.6361, 0.5504, 0.4648], ["O", 0.2148, 0.7523, 0.9012], ["O", 0.3245, 0.9898, 0.6569], ["O", 0.663, 0.4447, 0.6471], ["Al", 0.7496, 0.3626, 0.8137], ["O", 0.0774, 0.3697, 0.7325], ["Y", 0.5005, 0.1675, 0.5528], ["O", 0.22, 0.2482, 0.8018], ["O", 0.8501, 0.4397, 0.9758], ["Al", 0.203, 0.7517, 0.787], ["O", 0.5488, 0.6096, 0.7133], ["O", 0.9712, 0.3505, 0.6384], ["O", 0.917, 0.7898, 0.5602], ["O", 0.2422, 0.2876, 0.9724], ["O", 0.7261, 0.6911, 0.6317], ["Al", 0.6021, 0.151, 0.7538], ["O", 0.6374, 0.3175, 0.7692], ["O", 0.4753, 0.1589, 0.7095], ["O", 0.433, 0.1447, 0.4664], ["O", 0.4596, 0.9461, 0.5733], ["Al", 0.717, 0.0554, 0.9053], ["O", 0.2399, 0.7466, 0.4649], ["O", 0.957, 0.6494, 0.4716], ["Al", 0.8974, 0.088, 0.7396], ["O", 0.0439, 0.8491, 0.9737], ["O", 0.949, 0.1496, 0.9762], ["O", 0.0829, 0.3509, 0.4644], ["O", 0.6163, 0.9546, 0.8664], ["O", 0.3002, 0.4023, 0.6159], ["O", 0.7853, 0.5492, 0.55], ["O", 0.618, 0.365, 0.5658], ["Y", 0.5642, 0.844, 0.7403], ["Y", 0.4518, 0.3762, 0.668], ["Al", 0.0509, 0.3236, 0.7958], ["O", 0.7199, 0.0544, 0.5693], ["O", 0.9096, 0.447, 0.8033], ["Y", 0.4892, 0.523, 0.7797], ["O", 0.1449, 0.5591, 0.9761], ["Al", 0.4764, 0.0484, 0.8441], ["O", 0.1828, 0.842, 0.6001], ["O", 0.002, 0.0662, 0.5821], ["O", 0.4686, 0.2127, 0.8665], ["O", 0.7747, 0.7581, 0.7173], ["Al", 0.9477, 0.6261, 0.5398], ["Y", 0.6466, 0.8269, 0.5621], ["O", 0.8408, 0.2066, 0.6978], ["Y", 0.7722, 0.2332, 0.6224], ["Al", 0.7794, 0.8353, 0.6644], ["O", 0.635, 0.4821, 0.8363], ["Al", 0.4945, 0.0536, 0.66], ["O", 0.0521, 0.8002, 0.8155], ["O", 0.3157, 0.989, 0.861], ["O", 0.7359, 0.8614, 0.4956], ["O", 0.8799, 0.2718, 0.551], ["Al", 0.6347, 0.7637, 0.8553], ["O", 0.5388, 0.1916, 0.6267], ["O", 0.609, 0.7297, 0.7971], ["Al", 0.2974, 0.9836, 0.596], ["O", 0.4826, 0.0499, 0.7856], ["Y", 0.2704, 0.102, 0.7512], ["O", 0.2124, 0.6232, 0.6672], ["Y", 0.5651, 0.3852, 0.8958], ["O", 0.3558, 0.4504, 0.4642], ["O", 0.0401, 0.2861, 0.8617], ["O", 0.8444, 0.5093, 0.7145], ["O", 0.2998, 0.8613, 0.7497], ["O", 0.3435, 0.4534, 0.89], ["Al", 0.6498, 0.5351, 0.5935], ["O", 0.6423, 0.1865, 0.9419], ["O", 0.5085, 0.8406, 0.466], ["O", 0.0633, 0.0188, 0.7284], ["O", 0.8112, 0.7231, 0.8577], ["O", 0.7607, 0.7131, 0.9752], ["Y", 0.1087, 0.3046, 0.5833], ["O", 0.9206, 0.0408, 0.4869], ["Al", 0.9322, 0.3645, 0.6962], ["Y", 0.1544, 0.8377, 0.6872], ["O", 0.0956, 0.5368, 0.5564], ["O", 0.2773, 0.1456, 0.5711], ["O", 0.8442, 0.4181, 0.4772], ["O", 0.7172, 0.9493, 0.9524], ["O", 0.5407, 0.3781, 0.9759], ["Al", 0.9131, 0.1675, 0.852], ["O", 0.1692, 0.0552, 0.4646], ["O", 0.7494, 0.2389, 0.8601], ["O", 0.9472, 0.8796, 0.6513], ["O", 0.6273, 0.9356, 0.6658], ["O", 0.1063, 0.6567, 0.7458], ["Al", 0.71, 0.589, 0.6859], ["O", 0.4531, 0.6357, 0.9775], ["O", 0.5012, 0.6932, 0.8858], ["O", 0.3104, 0.6363, 0.8159], ["Al", 0.0086, 0.893, 0.5957], ["Y", 0.9869, 0.8162, 0.8829], ["Al", 0.8747, 0.0904, 0.5403], ["O", 0.2354, 0.0643, 0.9411], ["Al", 0.3367, 0.631, 0.876], ["O", 0.3397, 0.4339, 0.7293], ["Y", 0.2785, 0.614, 0.5955], ["Al", 0.3008, 0.9094, 0.9131], ["O", 0.6602, 0.2342, 0.4899], ["Y", 0.249, 0.2466, 0.8799], ["Al", 0.7496, 0.3736, 0.5253]]}, "definitions": "The barrier for holes is the channel's valence edge less the insulator's, and that for electrons is the insulator's conduction edge less the channel's. By our own rule, the glass's valence edge passes over one filled level for every 20 anions, which in oxides usually puts it 0.2 to 0.7 eV under the highest, and with nitrogen can put it further. Its conduction edge passes over up to as many empty levels that are spread over fewer than ten atoms.", "run_times": ["r²SCAN and HSE06 on the channel's crystal in our DFT code (8 atoms): 9 s on 16 vCPUs (AMD EPYC).", "melt, quench and vibrations of the glass with PET-MAD, 6 runs (110 atoms): 780 to 2,327 s each on 4 vCPUs (AMD EPYC, Intel Xeon).", "r²SCAN relaxation of the glass in our DFT code, 6 runs (110 atoms): 88 to 298 s each on 16 vCPUs (AMD EPYC, Intel Xeon).", "levels of the glass in our DFT code, once with HSE06 and twice with dielectric-dependent PBE0, 6 runs (110 atoms): 151 to 569 s each on 16 vCPUs (AMD EPYC).", "melt and quench of the insulator on the channel with PET-MAD, 10 runs (240 atoms): 718 to 1,574 s each on 16 vCPUs (AMD EPYC, Intel Xeon).", "r²SCAN relaxation of the stack in our DFT code, 10 runs (240 atoms): 72 to 208 s each on 16 vCPUs (AMD EPYC, Intel Xeon)."]}